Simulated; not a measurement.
{"formula": "Cu2CdSiS4", "space_group": "Pmn2_1", "property": "point defect", "of": {"defect": "Si vacancy"}, "method": {"name": "HSE06 supercell at one k-point, with the atoms held where r²SCAN left them after a search in PBEsol, and corrected for its size", "program": "VASP 6.6.1, with our DFT code for the band gap and the permittivities, and pydefect 0.10.1 for the correction", "known_error": "This sort of defect wasn't checked systematically, but donors' levels deeper than 0.1 eV were 0.3 eV from measured ones on average, and anion vacancies' 0.5 eV."}, "notes": ["Charges from +2 to −4 were calculated, in a supercell of 64 atoms whose images lie 11.8 Å apart. There, at one mean-value k-point, away from Γ, VASP relaxed 50 defect structures with PBEsol, and then, with r²SCAN, the best at each charge that the defect held. A relaxation stops, often at its first step in the second functional, once it is predicted to gain under 4 meV more in the first or 8 meV in the second, and that gain is counted. One that runs out of steps may have up to 50 meV left. The size correction (after Kumagai and Oba) uses a static permittivity of 8.5 to 9.7 by axis.", "Each charge's spin was chosen at a k-point that splits degenerate levels, and in PBEsol unless another came close there, so a higher one may be the true one. Only the nearest neighbours are listed, so longer bonds may be left out.", "The remaining notes are on the crystal's structure and ground state.", "r²SCAN puts Cu's and Ag's filled d levels too high, so such a compound's gap is typically 0.6 to 1.1 eV too narrow, and can close."], "caution": "Some of these results are doubtful; see the notes after them.", "structure": {"cell": {"a": 7.611, "b": 6.44, "c": 6.239}, "sites": [["Cu", "4b", 0.2484, 0.1752, 0], ["Cd", "2a", 0, 0.3468, 0.4969], ["Si", "2a", 0, 0.6809, 0.9934], ["S", "2a", 0, 0.359, 0.9042], ["S", "2a", 0, 0.7086, 0.3361], ["S", "4b", 0.2238, 0.8405, 0.8653]], "relaxed_in": "r²SCAN", "starting_structure": "a calculated one from the Materials Project"}, "values": {"host_band_gap_eV": 2.33, "stable_charges": null, "transition_levels": [{"charges": "+2/+1", "above_valence_band_eV": null, "below_conduction_band_eV": null}, {"charges": "+1/0", "above_valence_band_eV": null, "below_conduction_band_eV": null}, {"charges": "0/-2", "above_valence_band_eV": null, "below_conduction_band_eV": null}, {"charges": "-2/-3", "above_valence_band_eV": 1.76, "below_conduction_band_eV": 0.57}, {"charges": "-3/-4", "above_valence_band_eV": 2.26, "below_conduction_band_eV": 0.07}]}, "ground_state": {"method": "r²SCAN", "program": "our DFT code", "energy_above_hull_meV_per_atom": 0, "magnetic_order": "none"}, "notes_on_the_results": {"notes": ["VASP then ran HSE06 on seven of the defect's structures and on the perfect cell, with the atoms held. Those are the states that were stable in r²SCAN or might become so, and the hybrid hasn't tested any other charge. The valence-band top is the perfect cell's highest level, moved by r²SCAN's step from its k-point to the true top, and the gap of 2.3 eV is HSE06's by our DFT code.", "The study in r²SCAN has these doubts. The closed shell at a charge of 0 came out unstable beside a stable open one, from whose structure it wasn't started. So a lower form or spin of it may have been missed, and its energy and levels aren't settled. That charge may be the lowest in mid-gap, so the energy there isn't settled. With the Fermi level at the conduction-band bottom, Cu on Si's site and a distant vacancy of Cu together may cost less, so there this vacancy may turn into such a pair. The closed shell at a charge of −4 didn't come out stable, but may be, since in r²SCAN the size correction and the valence-band top's move to HSE06's come to over two thirds of its level's height. The hybrid ran only on its structures, so a level beside a charge of 0 isn't settled here either.", "A hybrid can put a charge's structures and spins in another order than r²SCAN does, and tends to favour bonds between anions. So any other one that r²SCAN had relaxed was to be repeated too, if by r²SCAN's differences of energy it would come within 0.2 eV of being stable in HSE06, or within 0.8 eV where it has more such bonds than r²SCAN's choice. That added seven runs, at a charge of +1, 0 and −2, but none of them changes the stable states.", "The level (0/−2) isn't settled, and came out 1.30 eV above the valence-band top and 1.04 eV below the conduction-band bottom. It takes more than one electron at once, but a charge between may be stable, so a negative U isn't shown. (−2/−3) lies 1.76 eV above the valence-band top and 0.57 eV below the conduction-band bottom. (−3/−4) lies 2.26 eV above the valence-band top and 0.07 eV below the conduction-band bottom.", "At a charge of −4, its 4 nearest S (at first 2.14 Å away) move by under 0.05 Å on average. At a charge of −3, with one unpaired electron and 49% of the atoms' spin on two S, its 4 nearest S (at first 2.14 Å away) move by under 0.05 Å on average. At a charge of −2, with two unpaired electrons and 46% of the atoms' spin on three S, its 4 nearest S (at first 2.14 Å away) move by under 0.05 Å on average. At a charge of 0, one S atom nearby moves 1.6 Å towards the site, and then has 2 S at 2.13 Å. At a charge of +1, with one unpaired electron and 78% of the atoms' spin on one S and two Cu, one S atom nearby moves 1.7 Å, into the empty site, and then has 2 S at 2.12 Å.", "At a charge of −2 or above, the vacancy's holes can bond the anions around it in many ways. So further starting structures brought those anions together, or moved one towards the empty site. The most promising new structures, if any, were also relaxed in r²SCAN, and count where it finds them clearly lower. A still lower one isn't ruled out. That near the conduction-band bottom, and at so high a charge, (−3/−4) may not lie in the gap at all, given the error of the correction for the cell's size.", "Separate calculations, on this crystal or similar ones, suggest that, at a charge of 0, −1, −2, −3 or −4, the vacancy may have a lower structure than this search found, in which an atom of another element has left its own site for the empty one. So the values that this is estimated to change most aren't given, and others may be off by some tenths of an eV. The other values and notes are for the structures that were found, which may persist behind a barrier that wasn't calculated."]}, "run_times": {"this_property": ["Our DFT code, r²SCAN single point (16 atoms, 36 k-points): 34 s on 4 vCPUs (Intel Xeon).", "Our DFT code, HSE06 single point with band energies (16 atoms, 54 k-points, bands at 1 k-point): 2.4 min on 16 vCPUs (Intel Xeon).", "Our DFT code, r²SCAN single point with band energies (16 atoms, 64 k-points, bands at 4 k-points): 17 s on 4 vCPUs (AMD EPYC).", "Our DFT code, r²SCAN DFPT Γ-point phonons, permittivity and Born charges with their ground state (16 atoms, 72 k-points, further k-points of its own for the field's response): 86 s on 16 vCPUs (AMD EPYC).", "pydefect, finite-size charge corrections, 63 runs: 1 to 4 s each on 4 vCPUs, summing to 2.5 min.", "Its runs, timed or not, include those on the perfect crystal, and the semilocal search for the defect's structures."]}}